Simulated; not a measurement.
{"material": "amorphous SiO₂/largely crystalline HfO₂ with an oxide layer of 50% Lu and 50% Nb, at 3.6×10¹⁴ cations/cm²", "family": "thinner and thicker dipole layers between amorphous silica and largely crystalline hafnia", "design": {"dopant": "Lu", "codopant": "Nb", "share": 50, "cations": 4}, "added_cations_1e14_per_cm2": {"Lu": 1.81, "Nb": 1.81}, "method": "Learned potentials made this structure. NEP89 quenched the two films, and PET-MAD relaxed them, and then, with every mass set to 25 u, melted the middle of the stack at 5000 K, held it at 3200 K for 4.5 ps, cooled it to 1400 K in 9 ps and then to 100 K, and relaxed it. r²SCAN at 500 eV (PAW, Γ point, dipole correction) then relaxed it for up to 12 steps, towards 0.12 eV/Å. Atoms tagged 0 stayed where the potentials put them, and those tagged 2 moved as one body. The undoped stacks' and crystalline oxides' values were calculated beforehand in the DFT code, with the same PAW files. A threshold shift is the vacuum step of a blank, which is the same stack with a layer of HfO₂, less this stack's. The blank's layer has as many cations as this one. What HSE06 adds to the blank is taken from a blank with eight. No cell was tested for whether bonds still join the silica to the hafnia.", "check_against_measurements": "At this dose the method failed its check. With La, Al and Y, mean shifts from the blank were 0.165 V off, where predicting no shift gives 0.166, though the three came out in the measured order. From the stack with no layer, which wasn't the check's zero, they were 0.05 V off. The measured values were interpolated or scaled from other doses, and the other elements and quantities are unchecked at this one. No measured shift was compared for Lu. No measured shift was compared for Nb.", "limits": "There is no silicon channel, gate metal or fixed charge, and the layer was put at the interface by hand. The potentials have no explicit long-range electrostatics. PET-MAD's energies favour large dipoles more than r²SCAN's do, so it probably exaggerates differences between layers. The slab's free faces can set its gap. The melt's height is fixed by an assumed volume for each oxide, which the added thickness mostly repeats.", "note": "This is one small glass. Its step scatters from glass to glass by 0.6 to 1.2 V, depending on the layer, so only the mean of many is a prediction. A state's shares are as the DFT code divides it among the atoms, and another division would give other shares.", "zero_of_the_shifts": "The blank only adds HfO₂ to HfO₂, which should shift nothing, yet its vacuum step lies 0.21 ± 0.05 V from that of the stack with no layer, for an unknown cause. So the zero of these shifts is unsure by about that much, and those from the blank were mostly more negative than the measured ones. This layer's mean shift is negative from the blank and positive from the stack with no layer, so the calculation doesn't show which way it moves a threshold.", "threshold_shift_of_all_cells_V": {"mean": -0.045, "standard_error": 0.076, "cells": 127, "mean_from_the_stack_with_no_layer": 0.175}, "r2SCAN": {"vacuum_step_hafnia_less_silica_eV": -1.416, "slab_gap_eV": 3.314, "highest_filled_state_shares": {"Si": 0.02, "O": 0.92, "Hf": 0.01, "Lu": 0.05, "Nb": 0.01}, "lowest_empty_state_shares": {"Si": 0.0, "O": 0.32, "Hf": 0.08, "Lu": 0.01, "Nb": 0.59}, "threshold_shift_V": -0.391, "largest_force_left_eV_per_angstrom": 0.106, "dopants": {"Lu": {"effective_coordination_number": 4.95, "oxygen_bond_angstrom": 2.194, "share_of_its_oxygens_on_Si": 0.56, "share_of_its_oxygens_on_Hf": 0.44}, "Nb": {"effective_coordination_number": 4.78, "oxygen_bond_angstrom": 1.93, "share_of_its_oxygens_on_Si": 0.2, "share_of_its_oxygens_on_Hf": 0.7}}, "Si_O_Si_bridges": 44, "oxygens_on_one_Si": 8, "O_O_bonds": 0}, "structure_from_the_learned_potentials": {"cell_angstrom": [10.5, 10.5, 28.0], "elements": "Si O O Si O O Si O O O O O O O O O O O Si Si O Si O O O O Si Si O O Si O O Si Si O Si O Si Si O O O O Si Si O O O O O O O Si Si O O O Si Si Si O O Si O O O Si O O O Si O Hf Hf O Hf O O O Hf O O Hf O O O O O O Hf Hf Hf O O O O Hf O Hf Hf O O Hf Hf O O Hf O Hf Hf O Hf O Hf O Hf O O O O O Hf O O Hf O O O Hf O O O O O O O O O O O Hf O Hf O Lu Nb O O O O O Nb O O Lu", "tags": "110110010111001001101111011001000100010100000111100100100011011010001010111222122112212221121211222211121221122221121111221122121121211221221112111111111111", "positions_angstrom": [[3.113, 8.466, 10.453], [3.446, 7.115, 9.615], [6.627, 9.704, 5.57], [9.314, 1.721, 11.944], [7.794, 6.291, 12.477], [6.718, 4.893, 7.764], [4.509, 2.993, 8.477], [5.883, 2.922, 9.322], [7.6, 8.615, 7.862], [7.981, 0.804, 12.065], [5.332, 5.953, 11.477], [6.884, 9.659, 10.42], [5.556, 5.339, 5.427], [1.045, 4.351, 6.088], [4.046, 9.707, 10.01], [8.348, 3.036, 8.427], [1.243, 9.675, 5.701], [7.442, 4.687, 10.388], [0.934, 5.626, 11.322], [0.204, 8.68, 6.478], [3.576, 7.974, 11.964], [7.049, 10.006, 12.021], [2.626, 0.199, 12.772], [0.38, 6.809, 10.3], [4.457, 6.346, 7.546], [9.786, 1.943, 10.371], [3.845, 6.322, 12.067], [7.862, 9.688, 6.647], [9.864, 2.401, 6.39], [0.434, 4.278, 10.626], [4.021, 10.445, 8.587], [7.293, 3.114, 5.979], [2.915, 6.08, 5.454], [0.636, 2.796, 10.026], [3.371, 5.82, 8.609], [4.822, 3.277, 6.898], [7.117, 3.914, 9.008], [0.117, 1.011, 12.643], [1.555, 5.878, 6.343], [6.915, 6.047, 11.086], [3.652, 4.265, 9.027], [3.831, 10.454, 5.466], [1.917, 5.953, 7.924], [3.85, 1.557, 8.676], [6.113, 4.17, 6.425], [1.668, 1.522, 12.456], [7.163, 7.167, 9.977], [8.714, 7.237, 14.875], [5.591, 10.103, 12.744], [1.891, 1.73, 6.319], [5.171, 9.845, 7.605], [1.81, 2.007, 10.86], [8.015, 0.734, 7.136], [0.844, 2.901, 6.824], [7.603, 7.498, 13.712], [9.223, 9.119, 5.969], [2.683, 10.059, 7.751], [0.941, 3.118, 8.437], [0.263, 8.326, 9.646], [7.728, 8.607, 9.512], [2.395, 0.167, 6.264], [2.581, 5.582, 11.354], [7.829, 8.844, 12.863], [8.362, 2.306, 6.956], [1.585, 8.987, 10.34], [4.749, 7.971, 5.548], [0.517, 7.113, 6.086], [4.431, 6.442, 5.932], [9.262, 8.79, 10.037], [0.293, 8.938, 8.085], [8.97, 3.111, 12.623], [5.069, 9.499, 6.006], [10.381, 9.329, 16.882], [6.578, 2.361, 18.399], [9.083, 0.485, 17.356], [3.708, 9.265, 20.754], [4.826, 7.516, 21.042], [6.191, 0.514, 22.515], [2.582, 9.412, 16.918], [3.707, 5.77, 20.754], [4.824, 0.515, 21.04], [2.004, 2.77, 13.4], [10.231, 4.065, 15.353], [7.489, 9.259, 22.143], [3.708, 2.268, 20.752], [10.348, 7.6, 18.847], [8.959, 5.762, 20.754], [6.235, 2.26, 20.556], [8.634, 0.509, 22.565], [7.24, 4.602, 14.876], [9.13, 7.711, 16.895], [2.241, 9.264, 22.147], [1.132, 5.801, 18.334], [3.384, 4.017, 22.566], [9.922, 5.796, 17.119], [2.298, 4.075, 18.69], [8.633, 4.008, 22.564], [4.823, 4.018, 21.04], [8.638, 7.511, 22.571], [7.486, 2.259, 22.141], [3.863, 0.553, 17.235], [5.097, 9.241, 16.976], [4.039, 4.006, 15.253], [2.238, 2.266, 22.142], [3.71, 7.736, 16.896], [0.942, 4.016, 22.516], [8.96, 9.259, 20.754], [1.239, 9.259, 18.449], [2.394, 5.632, 16.618], [10.078, 7.511, 21.046], [10.074, 4.011, 21.041], [0.989, 9.254, 20.563], [7.489, 5.76, 22.143], [10.343, 0.452, 18.944], [6.461, 9.268, 18.404], [3.39, 7.518, 22.573], [1.318, 2.23, 18.488], [7.87, 9.414, 16.839], [5.171, 2.276, 17.076], [5.122, 0.46, 18.897], [6.237, 9.257, 20.559], [6.196, 7.511, 22.516], [5.492, 5.38, 14.842], [2.355, 7.459, 18.447], [6.192, 4.014, 22.514], [2.238, 5.766, 22.146], [2.394, 0.521, 18.772], [0.985, 2.259, 20.558], [7.605, 7.354, 18.198], [3.776, 3.927, 17.228], [6.236, 5.761, 20.558], [3.8, 5.775, 13.565], [0.986, 5.76, 20.56], [10.286, 3.896, 18.757], [0.516, 5.618, 12.897], [3.384, 0.517, 22.565], [8.958, 2.258, 20.75], [4.124, 0.461, 15.124], [0.947, 7.51, 22.521], [0.943, 0.516, 22.516], [7.618, 0.561, 18.736], [6.335, 5.831, 18.494], [5.091, 7.518, 18.886], [10.074, 0.51, 21.041], [7.622, 4.28, 18.087], [9.052, 4.774, 13.707], [9.347, 3.758, 16.988], [5.144, 5.903, 16.79], [3.612, 8.271, 14.85], [5.127, 4.082, 18.892], [6.118, 7.242, 14.246], [10.456, 2.088, 16.985], [3.976, 9.79, 13.791], [8.043, 2.226, 16.842], [2.661, 2.256, 16.94], [2.053, 4.547, 14.394]]}, "structure_after_r2SCAN": {"cell_angstrom": [10.5, 10.5, 28.0], "elements": "Si O O Si O O Si O O O O O O O O O O O Si Si O Si O O O O Si Si O O Si O O Si Si O Si O Si Si O O O O Si Si O O O O O O O Si Si O O O Si Si Si O O Si O O O Si O O O Si O Hf Hf O Hf O O O Hf O O Hf O O O O O O Hf Hf Hf O O O O Hf O Hf Hf O O Hf Hf O O Hf O Hf Hf O Hf O Hf O Hf O O O O O Hf O O Hf O O O Hf O O O O O O O O O O O Hf O Hf O Lu Nb O O O O O Nb O O Lu", "tags": "110110010111001001101111011001000100010100000111100100100011011010001010111222122112212221121211222211121221122221121111221122121121211221221112111111111111", "positions_angstrom": [[3.066, 8.496, 10.41], [3.43, 7.162, 9.565], [6.627, 9.704, 5.57], [9.239, 1.79, 11.893], [7.735, 6.391, 12.37], [6.718, 4.893, 7.764], [4.509, 2.993, 8.477], [5.883, 2.928, 9.327], [7.6, 8.615, 7.862], [7.883, 0.919, 12.02], [5.266, 5.946, 11.402], [6.857, 9.773, 10.319], [5.556, 5.339, 5.427], [1.045, 4.351, 6.088], [4.017, 9.731, 10.013], [8.348, 3.036, 8.427], [1.243, 9.675, 5.701], [7.428, 4.741, 10.358], [0.891, 5.648, 11.223], [0.204, 8.68, 6.478], [3.522, 8.0, 11.91], [6.975, 10.112, 11.922], [2.498, 0.199, 12.689], [0.324, 6.811, 10.204], [4.457, 6.346, 7.546], [9.738, 1.949, 10.327], [3.777, 6.356, 11.96], [7.862, 9.688, 6.647], [9.864, 2.401, 6.39], [0.36, 4.29, 10.582], [4.021, 10.445, 8.587], [7.293, 3.114, 5.979], [2.915, 6.08, 5.454], [0.587, 2.806, 10.002], [3.371, 5.82, 8.609], [4.822, 3.277, 6.898], [7.117, 3.914, 9.008], [0.014, 1.074, 12.635], [1.555, 5.878, 6.343], [6.84, 6.095, 11.01], [3.652, 4.265, 9.027], [3.831, 10.454, 5.466], [1.917, 5.953, 7.924], [3.85, 1.557, 8.676], [6.113, 4.17, 6.425], [1.575, 1.548, 12.423], [7.044, 7.247, 9.939], [8.667, 7.341, 14.716], [5.51, 10.192, 12.61], [1.891, 1.73, 6.319], [5.171, 9.845, 7.605], [1.751, 2.018, 10.835], [8.015, 0.734, 7.136], [0.844, 2.901, 6.824], [7.535, 7.605, 13.583], [9.223, 9.119, 5.969], [2.683, 10.059, 7.751], [0.941, 3.118, 8.437], [0.22, 8.345, 9.63], [7.691, 8.654, 9.495], [2.395, 0.167, 6.264], [2.535, 5.596, 11.221], [7.766, 8.948, 12.742], [8.362, 2.306, 6.956], [1.532, 8.999, 10.341], [4.749, 7.971, 5.548], [0.517, 7.113, 6.086], [4.431, 6.442, 5.932], [9.222, 8.803, 10.034], [0.293, 8.938, 8.085], [8.907, 3.204, 12.523], [5.069, 9.499, 6.006], [10.346, 9.492, 16.66], [6.532, 2.514, 18.185], [9.036, 0.651, 17.112], [3.671, 9.438, 20.532], [4.788, 7.69, 20.82], [6.154, 0.687, 22.293], [2.558, 9.567, 16.738], [3.67, 5.944, 20.532], [4.786, 0.689, 20.818], [1.931, 2.793, 13.354], [10.203, 4.224, 15.177], [7.452, 9.432, 21.921], [3.671, 2.441, 20.53], [10.294, 7.777, 18.63], [8.922, 5.936, 20.532], [6.198, 2.433, 20.334], [8.596, 0.683, 22.343], [7.21, 4.733, 14.742], [9.098, 7.876, 16.712], [2.203, 9.437, 21.925], [1.08, 5.947, 18.123], [3.347, 4.191, 22.344], [9.857, 5.952, 16.938], [2.242, 4.226, 18.522], [8.596, 4.181, 22.342], [4.786, 4.192, 20.818], [8.601, 7.685, 22.349], [7.448, 2.432, 21.919], [3.81, 0.721, 17.038], [5.073, 9.415, 16.765], [4.016, 4.094, 15.095], [2.201, 2.439, 21.92], [3.699, 7.898, 16.74], [0.905, 4.189, 22.294], [8.923, 9.432, 20.532], [1.192, 9.425, 18.227], [2.308, 5.706, 16.422], [10.04, 7.684, 20.824], [10.036, 4.184, 20.819], [0.952, 9.428, 20.341], [7.451, 5.934, 21.921], [10.296, 0.625, 18.714], [6.433, 9.433, 18.182], [3.352, 7.691, 22.351], [1.257, 2.383, 18.275], [7.832, 9.563, 16.622], [5.122, 2.428, 16.878], [5.092, 0.63, 18.683], [6.199, 9.431, 20.337], [6.159, 7.685, 22.294], [5.437, 5.467, 14.672], [2.295, 7.6, 18.228], [6.155, 4.188, 22.292], [2.2, 5.94, 21.924], [2.348, 0.687, 18.57], [0.948, 2.433, 20.336], [7.553, 7.516, 17.991], [3.722, 4.077, 17.062], [6.199, 5.934, 20.336], [3.705, 5.844, 13.458], [0.949, 5.933, 20.338], [10.222, 4.053, 18.548], [0.492, 5.702, 12.796], [3.347, 0.69, 22.343], [8.92, 2.432, 20.528], [4.05, 0.591, 14.94], [0.909, 7.684, 22.299], [0.905, 0.689, 22.294], [7.586, 0.721, 18.506], [6.29, 5.994, 18.281], [5.037, 7.685, 18.66], [10.037, 0.683, 20.819], [7.572, 4.447, 17.888], [9.01, 4.902, 13.553], [9.284, 3.921, 16.79], [5.082, 6.044, 16.591], [3.566, 8.361, 14.71], [5.087, 4.248, 18.685], [6.048, 7.352, 14.104], [10.398, 2.26, 16.769], [3.914, 9.87, 13.659], [7.981, 2.393, 16.634], [2.6, 2.422, 16.741], [1.981, 4.612, 14.302]]}, "run_times": ["melt and quench of 2 cells with the learned potential PET-MAD, 64 runs (156 atoms): 2,317 to 8,830 s each on 4 vCPUs (AMD EPYC, Intel Xeon).", "r²SCAN relaxation, 128 runs (156 atoms): 82 to 700 s each on 16 vCPUs (AMD EPYC, Intel Xeon).", "HSE06 single point, 4 runs (156 atoms): 394 to 645 s each on 16 vCPUs (AMD EPYC, Intel Xeon)."]}